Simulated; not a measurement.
{"formula": "Ba3TiS5", "space_group": "I4/mcm", "property": "point defect", "of": {"defect": "N on S's site", "site": ["S", "16l", 0.1492, 0.6492, 0.3478]}, "method": {"name": "HSE06 supercell at one k-point, with the atoms held where r²SCAN+rVV10 left them after a search in PBEsol, and corrected for its size", "program": "VASP 6.6.1, with our DFT code for the band gap and the permittivities, and pydefect 0.10.1 for the correction", "known_error": "Only two deep acceptors' levels were checked, which were 0.06 and 0.13 eV deeper than measured."}, "notes": ["Charges from +3 to −1 were calculated, in a supercell of 72 atoms whose images lie 11.9 Å apart. There, at one mean-value k-point, away from Γ, VASP relaxed 20 defect structures with PBEsol, and then, with r²SCAN+rVV10, the best at each charge that the defect held. A relaxation stops, often at its first step in the second functional, once it is predicted to gain under 4 meV more in the first or 8 meV in the second, and that gain is counted. One that runs out of steps may have up to 50 meV left. The size correction (after Kumagai and Oba) uses a static permittivity of 14 to 24 by axis. Of two sites it is on the one that is lowest at a charge of −1, by 2.88 eV in PBEsol. Its other charges were started only there, and on another site its levels may differ.", "Only the nearest neighbours are listed, so longer bonds may be left out.", "The remaining notes are on the crystal's structure and ground state.", "The gap in r²SCAN+rVV10 is typically 20 to 30% too narrow, by our tests."], "caution": "Some of these results are doubtful; see the notes after them.", "structure": {"cell": {"a": 8.421, "c": 13.869}, "sites": [["Ba", "4a", 0, 0, 0.25], ["Ba", "8h", 0.1612, 0.6612, 0], ["Ti", "4b", 0, 0.5, 0.25], ["S", "4c", 0, 0, 0], ["S", "16l", 0.1492, 0.6492, 0.3478]], "relaxed_in": "r²SCAN+rVV10", "starting_structure": "a measured one from the Crystallography Open Database"}, "values": {"host_band_gap_eV": 2.21, "stable_charges": [1, -1], "transition_levels": [{"charges": "+1/-1", "above_valence_band_eV": 0.49, "below_conduction_band_eV": 1.72}]}, "ground_state": {"method": "r²SCAN+rVV10", "program": "our DFT code", "energy_above_hull_meV_per_atom": 0, "magnetic_order": "none"}, "notes_on_the_results": {"notes": ["VASP then ran HSE06 on four of the defect's structures and on the perfect cell, with the atoms held. Those are the states that were stable in r²SCAN or might become so, and the hybrid hasn't tested any other charge. The valence-band top is the perfect cell's highest level, moved by r²SCAN's step from its k-point to the true top, and the gap of 2.2 eV is HSE06's by our DFT code.", "As the Fermi level rises through the gap, the defect's charge goes from +1 to −1. (+1/−1) lies 0.49 eV above the valence-band top and 1.72 eV below the conduction-band bottom. It takes more than one electron at once (negative U), and there the charge 0 lies 0.42 eV higher.", "Counting from the valence-band top, the study from r²SCAN+rVV10's energies, in the same gap, has (+1/−1) at 0.38 eV.", "At a charge of −1, it has 1 Ti at 1.76 Å and 1 Ba at 2.77 Å, where S had 1 Ti at 2.24 Å and 1 Ba at 3.09 Å, and lies 0.4 Å off the site. At a charge of +1, it has 1 S at 1.70 Å, 1 Ti at 1.89 Å and 1 Ba at 3.26 Å, where S had 1 Ti at 2.24 Å and 1 Ba at 3.09 Å, and lies 0.9 Å off the site, and one S atom has moved 1.0 Å towards the defect's site.", "At a charge of −1, HSE06 leaves a force of 0.7 eV/Å, net of any in the perfect cell, on an atom, so that state might gain up to some tenths of an eV by relaxing."]}, "run_times": {"this_property": ["Our DFT code, r²SCAN single point, 2 runs (18 atoms): 11 s (3×3×3 k-mesh) and 15 s (75 k-points) on 4 vCPUs (AMD EPYC).", "Our DFT code, r²SCAN single point with band energies (18 atoms, 3×3×3 k-mesh, bands at 38 k-points): 11 s on 16 vCPUs (AMD EPYC).", "Our DFT code, r²SCAN single point with band energies, 2 runs (18 atoms): 17 s (75 k-points, bands at 4 k-points) and 19 s (3×3×3 k-mesh, bands at 17 k-points) on 4 vCPUs (AMD EPYC).", "Our DFT code, HSE06 single point with band energies (18 atoms, 3×3×3 k-mesh, bands at 3 k-points): 1.9 min on 16 vCPUs (AMD EPYC).", "Our DFT code, r²SCAN DFPT Γ-point phonons, permittivity and Born charges with their ground state (18 atoms, 32 k-points, further k-points of its own for the field's response): 56 s on 16 vCPUs (AMD EPYC).", "pydefect, finite-size charge corrections, 32 runs: 2 to 7 s each on 4 vCPUs (AMD EPYC), summing to 1.7 min.", "Its runs, timed or not, include those on the perfect crystal, and the semilocal search for the defect's structures."]}}